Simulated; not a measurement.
{"formula": "AgCd2GaS4", "space_group": "I-42m", "property": "dielectric response", "method": {"name": "r²SCAN perturbation theory, at 0 K", "program": "dft"}, "notes": ["In our tests on crystals that have gaps under 1.5 eV and no Pb or Bi, the electronic permittivity was up to 40% off.", "The indices and the reflectance, at normal incidence, hold well below the gap and above the vibrations, and the polarisability is by Clausius and Mossotti's relation. A single permittivity is a mean over directions, and the single index and the reflectance follow from the mean electronic permittivity. The principal indices are listed lowest first, and the birefringence is their spread.", "Tensors have x along a and y in the plane of a and b, and a Born tensor is that of the atom at its site's listed position, with a row for each direction of the field.", "The listed frequencies are harmonic, at Γ and transverse, with each degenerate set given once. Stability away from Γ wasn't calculated.", "The static permittivity is for a cell that keeps its shape, so it leaves out any part from a piezoelectric strain.", "The remaining notes are on the crystal's structure and ground state.", "r²SCAN puts Cu's and Ag's filled d levels too high, so such a compound's gap is typically 0.6 to 1.1 eV too narrow, and can close."], "caution": "Some of these results are doubtful; see the notes after them.", "structure": {"cell": {"a": 5.829, "c": 11.036}, "sites": [["Ag", "2a", 0, 0, 0], ["Cd", "4d", 0, 0.5, 0.25], ["Ga", "2b", 0, 0, 0.5], ["S", "8i", 0.2292, 0.2292, 0.3834]], "relaxed_in": "r²SCAN", "starting_structure": "a calculated one from the Alexandria database"}, "values": {"static_permittivity": 9.14, "electronic_permittivity": 5.8, "ionic_permittivity": 3.34, "refractive_index": 2.41, "principal_refractive_indices": [2.386, 2.42, 2.42], "birefringence": 0.034, "reflectance_below_the_gap": 0.171, "electronic_polarisability_Å3_per_formula_unit": 27.5, "static_permittivity_tensor": [[9.2, 0, 0], [0, 9.2, 0], [0, 0, 9.03]], "electronic_permittivity_tensor": [[5.86, 0, 0], [0, 5.86, 0], [0, 0, 5.69]], "born_charges_e": [{"site": "Ag", "mean": 1.08, "tensor": [[1.19, 0, 0], [0, 1.19, 0], [0, 0, 0.86]]}, {"site": "Cd", "mean": 2.23, "tensor": [[2.21, 0.09, 0], [-0.09, 2.21, 0], [0, 0, 2.29]]}, {"site": "Ga", "mean": 2.69, "tensor": [[2.68, 0, 0], [0, 2.68, 0], [0, 0, 2.71]]}, {"site": "S", "mean": -2.06, "tensor": [[-2.07, -0.03, 0.44], [-0.03, -2.07, 0.44], [0.38, 0.38, -2.04]]}], "infrared_active_frequencies_cm-1": [42, 56, 88, 137, 169, 210, 240, 263, 332, 338], "permittivity_that_each_adds": [0.03, 0.0, 0.09, 0.46, 0.07, 0.77, 0.19, 1.17, 0.28, 0.28], "other_optical_frequencies_cm-1": [62, 249, 274, 304, 338], "highest_polar_longitudinal_frequency_cm-1": 362}, "ground_state": {"method": "r²SCAN", "program": "dft", "energy_above_hull_meV_per_atom": 1, "magnetic_order": "none"}, "notes_on_the_results": {"notes": ["The k-mesh may be coarse for the vibrations. It wasn't refined further, since a small error in their forces would change the static permittivity by under 4%.", "The least direct gap is only 1.45 eV in r²SCAN, whose gaps are usually too narrow, so the electronic permittivity and the figures that follow from it may be too large. In our tests r²SCAN's ε∞ was 7% above measurement in GaAs, but 29% in Cu₂O, whose band edge has d states.", "Of the 3.34 that the ions add to the mean permittivity, 1.17 comes from the vibration at 263 cm⁻¹ (kinetic energy 79% S and 13% Cd), 0.77 from that at 210 cm⁻¹ (82% S) and 0.46 from that at 137 cm⁻¹ (28% Cd, 28% Ga, 25% Ag and 19% S). The polar vibrations' mean frequency, weighted by what each adds and taken over inverse squares, is 202 cm⁻¹. That leaves out those under 88 cm⁻¹, which together add only 0.03.", "The lowest optical vibration's kinetic energy is 52% Ag, 35% Cd and 12% S, and the highest one's 78% S and 21% Ga."], "on_the_method": {"known_error": "In our tests against measurements, in r²SCAN, electronic permittivities over 5, in transition metals' compounds, were typically 16% too high (12 crystals), and static ones under 20 in those compounds were 13% off (10, mostly measured at room temperature)."}}, "run_times": {"this_property": ["r²SCAN DFPT Γ-point phonons, permittivity and Born charges with their ground state (8 atoms, 147 k-points, further k-points of its own for the field's response): 43 s on 16 vCPUs (AMD EPYC)."]}}